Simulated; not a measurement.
{"formula": "Hg3Te2IBr", "space_group": "C2/m", "property": "band gap under pressure", "method": {"name": "r²SCAN+rVV10, from cells of slightly less and more volume with the shape and atoms relaxed, at 0 K", "program": "dft", "known_error": "In our tests of r²SCAN on nine mostly stiff crystals without moments, the gap's dE/d ln V was on average 1.0 eV from the measured one and its dE/dP 7 meV per GPa, though a soft crystal's error per GPa can be many times that."}, "notes": ["The slopes leave out spin–orbit coupling, which can change them.", "The remaining notes are on the crystal's structure and ground state.", "The gap in r²SCAN+rVV10 is typically 20 to 30% too narrow, by our tests.", "With spin–orbit coupling a gap in r²SCAN+rVV10 is usually too narrow, so it needn't be nearer the real one than the gap without."], "caution": "The crystal's structure or ground state is in some doubt; see the notes after the results.", "structure": {"cell": {"a": 18.485, "b": 9.467, "c": 10.607, "beta": 90.1}, "sites": [["Hg", "4e", 0.25, 0.25, 0], ["Hg", "4g", 0, 0.2265, 0], ["Hg", "4i", 0.227, 0, 0.2905], ["Hg", "4i", 0.4783, 0, 0.7239], ["Hg", "8j", 0.1247, 0.2097, 0.7082], ["Te", "8j", 0.0203, 0.2156, 0.2524], ["Te", "8j", 0.2305, 0.2813, 0.2513], ["I", "4i", 0.3768, 0, 0.4721], ["I", "4i", 0.3803, 0, 0.0323], ["Br", "4i", 0.1246, 0, 0.5056], ["Br", "4i", 0.1308, 0, 0.9786]], "relaxed_in": "r²SCAN+rVV10", "starting_structure": "a calculated one from the Materials Project"}, "values": {"gap_slope_with_pressure_meV_per_GPa": -179, "gap_slope_with_log_volume_eV": 3.97, "least_direct_gap_slope_with_log_volume_eV": 4.51, "hydrostatic_bulk_modulus_GPa": 22.2}, "ground_state": {"method": "r²SCAN+rVV10", "program": "dft", "energy_above_hull_meV_per_atom": 3, "band_gap_eV": 1.48, "band_gap_with_spin_orbit_eV": 1.35, "magnetic_order": "none"}, "notes_on_the_results": {"notes": ["With 2% less and more volume (steps of 0.02 in ln V), and the shape and atoms relaxed, the pressure changes by +0.48 and −0.41 GPa, which is a bulk modulus of 22.2 GPa. Each 1% of volume changes a by 0.36%, b by 0.51% and c by 0.12%, and the angles too.", "The r²SCAN+rVV10 gap changes by −77 meV when squeezed and by +82 meV when stretched, so dE/d ln V is 3.97 eV and dE/dP is −178.9 meV per GPa.", "The least direct gap changes by −88 meV when squeezed and by +92 meV when stretched, so its dE/d ln V is 4.51 eV and its dE/dP is −203.2 meV per GPa.", "The remaining notes are on the crystal's structure and ground state.", "The crystal's relaxation began in space group C2 with 28 atoms in the primitive cell, and ended within 0.03 Å of the higher symmetry of space group C2/m.", "The ground state's band edges weren't searched for again with spin–orbit coupling, so its gap with that may be too wide."]}, "run_times": {"this_property": ["r²SCAN+rVV10 relaxation in a fixed cell, 9 runs (28 atoms, 48 k-points): from 96 s (3 steps) to 5.3 min (8 steps) on 16 vCPUs (Intel Xeon), summing to 32 min.", "r²SCAN+rVV10 single point with band energies, 3 runs (28 atoms, 18 k-points, bands at 51 k-points): 70 s to 3.4 min each on 16 vCPUs (Intel Xeon), summing to 6.1 min.", "Together these used 10 vCPU-hours."]}}